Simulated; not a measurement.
{"formula": "PbSn3Te4", "space_group": "Cmmm", "property": "surface energy and band edges", "of": {"face": "(0 1 0)", "termination": "half a plane of Sn2Te2, with PbSnTe2 at 3.17 Å beneath it as cut"}, "method": {"name": "r²SCAN+rVV10 on a slab", "program": "dft"}, "notes": ["The cut leaves half of one plane on each side, and a face that ends in a whole plane can have very different values.", "The cut breaks 14.8 Sn–Te (3.19 Å) and 4.9 Pb–Te (3.22 Å) bonds per nm², for the two new faces together.", "The slab is bare and stoichiometric. A learned potential (PET-OMat) chose its cut and starting positions, from which r²SCAN+rVV10 relaxed it.", "The values leave out spin–orbit coupling.", "The remaining notes are on the crystal's structure and ground state.", "Without spin–orbit coupling, the gap in r²SCAN+rVV10 of a compound of Pb, Bi or Po can be far wider than the real one, as it is in PbTe and Bi₂Te₃.", "With spin–orbit coupling a gap in r²SCAN+rVV10 is usually too narrow, so it needn't be nearer the real one than the gap without."], "caution": "Some of these results are doubtful; see the notes after them.", "values": {"surface_energy_J_per_m2": null, "ionisation_energy_eV": null, "electron_affinity_eV": null}, "structure": {"cell": {"a": 9.016, "b": 12.749, "c": 4.507}, "sites": [["Pb", "2a", 0, 0, 0], ["Sn", "2b", 0.5, 0, 0], ["Sn", "4f", 0.25, 0.25, 0.5], ["Te", "4h", 0.2554, 0, 0.5], ["Te", "4i", 0, 0.2526, 0]], "relaxed_in": "r²SCAN+rVV10", "starting_structure": "a calculated one from the Alexandria database", "slab": {"atoms": 16, "thickness_A": 12.7, "surface_cell": {"a": 4.51, "b": 9.02, "gamma": 90.0}}}, "ground_state": {"method": "r²SCAN+rVV10", "program": "dft", "energy_above_hull_meV_per_atom": 5, "magnetic_order": "none"}, "notes_on_the_results": {"notes": ["More than 3.5 Å below the face, neighbouring atoms move 0.6 Å against each other as the slab relaxes, so it may no longer be a piece of this crystal. So its figures are unreliable, and none is given as a value."], "on_the_method": {"known_error": "None applies, since it gives no value."}}, "run_times": {"this_property": ["The learned potential PET-OMat, first guess at the structure, which DFT may not use (8 atoms): 8 s on 4 vCPUs (AMD EPYC).", "The learned potential PET-OMat, screening and relaxations of candidate slabs, 3 runs (at most 128 atoms): from 38 s (1 face) to 2.6 min (13 faces) on 16 vCPUs (AMD EPYC), summing to 4.1 min.", "r²SCAN+rVV10 relaxation in a fixed cell, 7 runs (cell with vacuum): from 13 s (16 atoms, 15 k-points, 4 steps) to 45 s (48 atoms, 9 k-points, 5 steps) on 16 vCPUs (AMD EPYC), summing to 3.6 min.", "r²SCAN+rVV10 single point, 8 runs: from 9 s (16 atoms, 80 k-points) to 72 s (48 atoms, 16 k-points, cell with vacuum) on 16 vCPUs (AMD EPYC), summing to 3.9 min.", "r²SCAN+rVV10 single point, 6 runs: from 11 s (8 atoms, 176 k-points) to 48 s (16 atoms, 28 k-points, cell with vacuum) on 4 vCPUs (AMD EPYC), summing to 2.4 min.", "r²SCAN+rVV10 single point with band energies, 3 runs (cell with vacuum): from 35 s (24 atoms, 28 k-points, bands at 18 k-points) to 2.0 min (48 atoms, 16 k-points, bands at 14 k-points) on 16 vCPUs (AMD EPYC), summing to 3.4 min.", "r²SCAN+rVV10 single point with band energies, 2 runs (8 atoms, bands at 1 k-point): 8 s (54 k-points) and 9 s (105 k-points) on 4 vCPUs (AMD EPYC).", "HSE06 single point with band energies, 4 runs (8 atoms, 54 k-points): from 23 s to 29 s (both of those: bands at 4 k-points) on 16 vCPUs (AMD EPYC), summing to 1.7 min.", "HSE06 single point, 3 runs (cell with vacuum): from 4.2 min (16 atoms, 8 k-points) to 33 min (32 atoms, 4 k-points) on 16 vCPUs (AMD EPYC), summing to 58 min.", "Together these used 20 vCPU-hours.", "These runs were for 4 cuts of its faces together."]}}